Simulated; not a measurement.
{"formula": "AgZn2GaS4", "space_group": "I-42m", "property": "surface energy and band edges", "of": {"face": "(0 0 1)", "termination": "half a plane of Zn, with 2 S at 1.28 Å beneath it as cut"}, "method": {"name": "r²SCAN on a slab, with HSE06 for the band edges that are marked so", "program": "dft", "known_error": "In our tests on ten faces, ionisation energies were on average 0.4 eV off in HSE06 and 0.8 in r²SCAN, and up to 1.1 and 1.7 too low (MgO), and seven faces' affinities 0.3 and 0.4 eV off on average, and up to 0.9 and 1.2; the surface energy is untested."}, "notes": ["The cut leaves half of one plane on each side, and a face that ends in a whole plane can have very different values.", "The cut breaks 13.0 Zn–S (2.35 Å) bonds per nm², for the two new faces together.", "The slab is bare and stoichiometric. A learned potential (PET-OMat) chose its cut and starting positions, from which r²SCAN relaxed it, with its middle held. A reconstruction may have been missed.", "The remaining notes are on the crystal's structure and ground state.", "r²SCAN puts Cu's and Ag's filled d levels too high, so such a compound's gap is typically 0.6 to 1.1 eV too narrow, and can close."], "caution": "Some of these results are doubtful; see the notes after them.", "structure": {"cell": {"a": 5.553, "c": 10.637}, "sites": [["Ag", "2a", 0, 0, 0], ["Zn", "4d", 0, 0.5, 0.25], ["Ga", "2b", 0, 0, 0.5], ["S", "8i", 0.2313, 0.2313, 0.3702]], "relaxed_in": "r²SCAN", "starting_structure": "a calculated one, made by putting other elements into a structure from the Materials Project or the Crystallography Open Database and relaxing it with the learned potential PET-OMat", "slab": {"atoms": 32, "thickness_A": 21.3, "surface_cell": {"a": 5.55, "b": 5.55, "gamma": 90.0}}}, "values": {"surface_energy_J_per_m2": 0.63, "ionisation_energy_eV": 5.77, "electron_affinity_eV": 3.73, "ionisation_energy_hse06_eV": 6.2, "electron_affinity_hse06_eV": 3.48, "gap_at_face_eV": 2.04, "tensile_surface_stress_averaged_over_directions_N_per_m": -0.3, "outer_atoms_move_out_from_slab_middle_A": {"Zn": -1.14}}, "ground_state": {"method": "r²SCAN", "program": "dft", "energy_above_hull_meV_per_atom": 10, "magnetic_order": "none"}, "notes_on_the_results": {"notes": ["Relaxing moves Zn atoms by up to 1.1 Å, so the values are of a face that has rearranged, and may no longer end as it was cut."]}, "run_times": {"this_property": ["The learned potential PET-OMat, first guess at the structure, which DFT may not use (8 atoms): 9 s on 4 vCPUs (AMD EPYC).", "The learned potential PET-OMat, screening and relaxations of candidate slabs, 3 runs (at most 128 atoms): from 67 s (1 face) to 8.2 min (13 faces) on 16 vCPUs (AMD EPYC), summing to 11 min.", "r²SCAN single point, 5 runs (cell with vacuum): from 23 s (48 atoms, 6 k-points) to 53 s (80 atoms, 8 k-points) on 16 vCPUs, summing to 2.9 min.", "r²SCAN single point, 8 runs: from 8 s (8 atoms, 112 k-points) to 39 s (32 atoms, 16 k-points, cell with vacuum) on 4 vCPUs (AMD EPYC), summing to 2.8 min.", "r²SCAN relaxation in a fixed cell, 6 runs (cell with vacuum): from 13 s (24 atoms, 9 k-points, 5 steps) to 66 s (80 atoms, 6 k-points, 5 steps) on 16 vCPUs (AMD EPYC), summing to 3.0 min.", "r²SCAN single point with band energies, 3 runs (cell with vacuum): from 35 s (32 atoms, 16 k-points, bands at 28 k-points) to 2.4 min (80 atoms, 8 k-points, bands at 18 k-points) on 16 vCPUs (AMD EPYC), summing to 3.6 min.", "r²SCAN single point with band energies (8 atoms, 75 k-points, bands at 1 k-point): 5 s on 4 vCPUs (AMD EPYC).", "HSE06 single point (8 atoms, 75 k-points): 9 s on 16 vCPUs (AMD EPYC).", "HSE06 single point, 3 runs (cell with vacuum): from 2.4 min (24 atoms, 4 k-points) to 98 min (48 atoms, 6 k-points) on 16 vCPUs (AMD EPYC), summing to 1.7 h.", "Together these used 34 vCPU-hours.", "These runs were for 3 cuts of its faces together."]}}